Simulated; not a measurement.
{"material": "amorphous Nb₀.₆Si₀.₄O₁.₉₇N₀.₂₂ on GaN", "family": "amorphous insulators on GaN and silicon carbide", "design": {"channel": "GaN", "host": "Nb", "guest": "Si", "share": 0.4, "nitrogen": 0.1}, "what": "one periodic stack of amorphous Nb₀.₆Si₀.₄O₁.₉₇N₀.₂₂ and GaN(0001), with two interfaces", "formula": "Ga120Nb21H18N129O76Si14", "method": "Quenched from the melt with the learned potential PET-MAD, and partly relaxed in r²SCAN with the channel's inner planes held. The barriers use this stack's line-up, HSE06 edges for the channel, and dielectric-dependent PBE0 edges for the vibrating glass. The channel is two mirrored halves, whose backs are capped with hydrogen and face each other across a gap.", "check_against_measurements": {"summary": "Barriers for holes were compared with 18 photoemission values from three groups, mostly of simple oxides on GaN. A change of insulator within one group's values was 0.63 eV off, against 1.03 eV for predicting no change, but among the metal oxides alone it was hardly better than predicting no change. Barriers for electrons failed the same check (1.6 eV off, no better than no change), and oxynitrides, the interface's own dipole and the other properties are unchecked.", "properties": {"barrier for holes": {"bar": "missed, with an error in a change of 0.63 eV, where 0.5 was allowed and predicting no change gives 1.03", "least_change_taken_as_resolved": "0.65 eV"}}, "failed": {"barrier for electrons": "an error in a change of 1.63 eV, against a bar of 0.50 and 1.60 for predicting no change"}}, "known_limit": "Against 12 measured cases on GaN and SiC, ten of this method's conduction edges were within about 0.8 eV, as often high as low. MgO's was about 3 eV too low, and that of an oxide of Al and Ti 1.5 eV too high. So a change in the barrier for electrons between insulators was no better than predicting none.", "caveats": ["By our own rule, a cell is partly crystallised if its cations' strongest Bragg peak is over half a perfect crystal's. Glassy ones have 0.15 to 0.4 of it, and some lie between.", "The hybrid's gaps of these glasses can miss those of real films by about 2 eV either way. Silica's is 9.9 eV against a measured 8.9 (Afanas'ev and Stesmans, 2000), and MgO's barriers on GaN are 2.3 eV for holes and 0.1 for electrons, against a measured 1.2 and 2.8 (Supardan and colleagues, 2019)."], "quench_ps": 13.8, "partly_crystallised": false, "strongest_bragg_peak_of_the_cations": 0.272, "barriers_ev": {"electrons": 1.748, "holes": 0.395}, "r2scan_gap_at_one_k_point_ev": 0.215, "largest_force_left_ev_angstrom": 0.79, "structure_from_learned_potential": {"lattice_angstrom": [[9.567, 5.524, 0.0], [-9.567, 5.524, 0.0], [0.0, 0.0, 48.419]], "sites_fractional": [["Ga", 0.0013, 0.5094, 0.5778], ["Ga", 0.1702, 0.8394, 0.5786], ["Ga", 0.0031, 0.0048, 0.5794], ["Ga", 0.1675, 0.3391, 0.5787], ["Ga", 0.3349, 0.6702, 0.5794], ["Ga", 0.3324, 0.1719, 0.5786], ["Ga", 0.5004, 0.5015, 0.5762], ["Ga", 0.6668, 0.8318, 0.5808], ["Ga", 0.4959, 0.0102, 0.5829], ["Ga", 0.6706, 0.3399, 0.5808], ["Ga", 0.8327, 0.6682, 0.5771], ["Ga", 0.8328, 0.17, 0.5726], ["N", 0.1709, 0.6724, 0.5651], ["N", 0.3336, 0.0056, 0.5658], ["N", 0.1653, 0.172, 0.5659], ["N", 0.333, 0.5041, 0.5656], ["N", 0.5029, 0.8426, 0.5692], ["N", 0.5031, 0.3339, 0.566], ["N", 0.6691, 0.6714, 0.5644], ["N", 0.8329, 0.0014, 0.5672], ["N", 0.6652, 0.1699, 0.5672], ["N", 0.8326, 0.5028, 0.5647], ["N", 0.0007, 0.8365, 0.5669], ["N", 0.9991, 0.3391, 0.566], ["Ga", 0.1677, 0.6678, 0.5253], ["Ga", 0.3338, 0.0007, 0.5258], ["Ga", 0.1669, 0.1674, 0.5256], ["Ga", 0.3333, 0.5009, 0.5253], ["Ga", 0.5006, 0.8352, 0.527], ["Ga", 0.5008, 0.333, 0.5257], ["Ga", 0.6672, 0.6674, 0.5249], ["Ga", 0.833, 0.9981, 0.5254], ["Ga", 0.664, 0.1669, 0.5257], ["Ga", 0.8326, 0.4998, 0.5251], ["Ga", 0.0004, 0.8335, 0.5257], ["Ga", 0.0015, 0.3356, 0.5249], ["N", 0.0, 0.5, 0.5126], ["N", 0.1667, 0.8333, 0.5126], ["N", 0.0, 0.0, 0.5126], ["N", 0.1667, 0.3333, 0.5126], ["N", 0.3333, 0.6667, 0.5126], ["N", 0.3333, 0.1667, 0.5126], ["N", 0.5, 0.5, 0.5126], ["N", 0.6667, 0.8333, 0.5126], ["N", 0.5, 0.0, 0.5126], ["N", 0.6667, 0.3333, 0.5126], ["N", 0.8333, 0.6667, 0.5126], ["N", 0.8333, 0.1667, 0.5126], ["Ga", 0.0, 0.5, 0.4722], ["Ga", 0.1667, 0.8333, 0.4722], ["Ga", 0.0, 0.0, 0.4722], ["Ga", 0.1667, 0.3333, 0.4722], ["Ga", 0.3333, 0.6667, 0.4722], ["Ga", 0.3333, 0.1667, 0.4722], ["Ga", 0.5, 0.5, 0.4722], ["Ga", 0.6667, 0.8333, 0.4722], ["Ga", 0.5, 0.0, 0.4722], ["Ga", 0.6667, 0.3333, 0.4722], ["Ga", 0.8333, 0.6667, 0.4722], ["Ga", 0.8333, 0.1667, 0.4722], ["N", 0.1667, 0.6667, 0.459], ["N", 0.3333, 1.0, 0.459], ["N", 0.1667, 0.1667, 0.459], ["N", 0.3333, 0.5, 0.459], ["N", 0.5, 0.8333, 0.459], ["N", 0.5, 0.3333, 0.459], ["N", 0.6667, 0.6667, 0.459], ["N", 0.8333, 1.0, 0.459], ["N", 0.6667, 0.1667, 0.459], ["N", 0.8333, 0.5, 0.459], ["N", 0.0, 0.8333, 0.459], ["N", 1.0, 0.3333, 0.459], ["Ga", 0.1667, 0.6667, 0.4186], ["Ga", 0.3333, 1.0, 0.4186], ["Ga", 0.1667, 0.1667, 0.4186], ["Ga", 0.3333, 0.5, 0.4186], ["Ga", 0.5, 0.8333, 0.4186], ["Ga", 0.5, 0.3333, 0.4186], ["Ga", 0.6667, 0.6667, 0.4186], ["Ga", 0.8333, 1.0, 0.4186], ["Ga", 0.6667, 0.1667, 0.4186], ["Ga", 0.8333, 0.5, 0.4186], ["Ga", 0.0, 0.8333, 0.4186], ["Ga", 1.0, 0.3333, 0.4186], ["N", 0.0, 0.5, 0.4053], ["N", 0.1667, 0.8333, 0.4053], ["N", 0.0, 0.0, 0.4053], ["N", 0.1667, 0.3333, 0.4053], ["N", 0.3333, 0.6667, 0.4053], ["N", 0.3333, 0.1667, 0.4053], ["N", 0.5, 0.5, 0.4053], ["N", 0.6667, 0.8333, 0.4053], ["N", 0.5, 0.0, 0.4053], ["N", 0.6667, 0.3333, 0.4053], ["N", 0.8333, 0.6667, 0.4053], ["N", 0.8333, 0.1667, 0.4053], ["Ga", 0.0, 0.5, 0.3649], ["Ga", 0.1667, 0.8333, 0.3649], ["Ga", 0.0, 0.0, 0.3649], ["Ga", 0.1667, 0.3333, 0.3649], ["Ga", 0.3333, 0.6667, 0.3649], ["Ga", 0.3333, 0.1667, 0.3649], ["Ga", 0.5, 0.5, 0.3649], ["Ga", 0.6667, 0.8333, 0.3649], ["Ga", 0.5, 0.0, 0.3649], ["Ga", 0.6667, 0.3333, 0.3649], ["Ga", 0.8333, 0.6667, 0.3649], ["Ga", 0.8333, 0.1667, 0.3649], ["N", 0.1667, 0.6667, 0.3517], ["N", 0.3333, 1.0, 0.3517], ["N", 0.1667, 0.1667, 0.3517], ["N", 0.3333, 0.5, 0.3517], ["N", 0.5, 0.8333, 0.3517], ["N", 0.5, 0.3333, 0.3517], ["N", 0.6667, 0.6667, 0.3517], ["N", 0.8333, 1.0, 0.3517], ["N", 0.6667, 0.1667, 0.3517], ["N", 0.8333, 0.5, 0.3517], ["N", 0.0, 0.8333, 0.3517], ["N", 1.0, 0.3333, 0.3517], ["H", 0.3333, 1.0, 0.3306], ["H", 0.1667, 0.1667, 0.3306], ["H", 0.3333, 0.5, 0.3306], ["H", 0.5, 0.8333, 0.3306], ["H", 0.6667, 0.6667, 0.3306], ["H", 0.6667, 0.1667, 0.3306], ["H", 0.8333, 0.5, 0.3306], ["H", 0.0, 0.8333, 0.3306], ["H", 1.0, 0.3333, 0.3306], ["Ga", 0.9999, 0.5016, 0.0014], ["Ga", 0.1695, 0.8398, 0.9973], ["Ga", 0.0066, 0.0029, 0.9991], ["Ga", 0.1695, 0.3328, 0.0005], ["Ga", 0.3332, 0.6661, 0.0004], ["Ga", 0.3396, 0.1684, 0.0001], ["Ga", 0.5019, 0.4945, 0.0015], ["Ga", 0.6681, 0.8304, 0.0005], ["Ga", 0.5034, 0.9975, 0.9978], ["Ga", 0.6685, 0.3328, 0.0024], ["Ga", 0.8373, 0.6687, 0.9985], ["Ga", 0.8316, 0.1628, 0.002], ["N", 0.1681, 0.6711, 0.0117], ["N", 0.3391, 0.0004, 0.0123], ["N", 0.1726, 0.1695, 0.0136], ["N", 0.3353, 0.4997, 0.0134], ["N", 0.5016, 0.8325, 0.013], ["N", 0.5007, 0.3315, 0.0147], ["N", 0.6693, 0.6636, 0.0131], ["N", 0.8358, 0.997, 0.0125], ["N", 0.6656, 0.1633, 0.0135], ["N", 0.8344, 0.5024, 0.0135], ["N", 0.002, 0.8338, 0.0126], ["N", 0.001, 0.333, 0.0137], ["Ga", 0.1672, 0.6684, 0.0531], ["Ga", 0.3343, 0.9997, 0.0529], ["Ga", 0.1676, 0.167, 0.0536], ["Ga", 0.3334, 0.4998, 0.0537], ["Ga", 0.5004, 0.8338, 0.0534], ["Ga", 0.4992, 0.3327, 0.0544], ["Ga", 0.6676, 0.6662, 0.0535], ["Ga", 0.8342, 0.9991, 0.0535], ["Ga", 0.6657, 0.1654, 0.0538], ["Ga", 0.8336, 0.5012, 0.0538], ["Ga", 0.0006, 0.8333, 0.0529], ["Ga", 0.0005, 0.3334, 0.0539], ["N", 0.0, 0.5, 0.0669], ["N", 0.1667, 0.8333, 0.0669], ["N", 0.0, 0.0, 0.0669], ["N", 0.1667, 0.3333, 0.0669], ["N", 0.3333, 0.6667, 0.0669], ["N", 0.3333, 0.1667, 0.0669], ["N", 0.5, 0.5, 0.0669], ["N", 0.6667, 0.8333, 0.0669], ["N", 0.5, 0.0, 0.0669], ["N", 0.6667, 0.3333, 0.0669], ["N", 0.8333, 0.6667, 0.0669], ["N", 0.8333, 0.1667, 0.0669], ["Ga", 0.0, 0.5, 0.1073], ["Ga", 0.1667, 0.8333, 0.1073], ["Ga", 0.0, 0.0, 0.1073], ["Ga", 0.1667, 0.3333, 0.1073], ["Ga", 0.3333, 0.6667, 0.1073], ["Ga", 0.3333, 0.1667, 0.1073], ["Ga", 0.5, 0.5, 0.1073], ["Ga", 0.6667, 0.8333, 0.1073], ["Ga", 0.5, 0.0, 0.1073], ["Ga", 0.6667, 0.3333, 0.1073], ["Ga", 0.8333, 0.6667, 0.1073], ["Ga", 0.8333, 0.1667, 0.1073], ["N", 0.1667, 0.6667, 0.1205], ["N", 0.3333, 1.0, 0.1205], ["N", 0.1667, 0.1667, 0.1205], ["N", 0.3333, 0.5, 0.1205], ["N", 0.5, 0.8333, 0.1205], ["N", 0.5, 0.3333, 0.1205], ["N", 0.6667, 0.6667, 0.1205], ["N", 0.8333, 1.0, 0.1205], ["N", 0.6667, 0.1667, 0.1205], ["N", 0.8333, 0.5, 0.1205], ["N", 0.0, 0.8333, 0.1205], ["N", 1.0, 0.3333, 0.1205], ["Ga", 0.1667, 0.6667, 0.1609], ["Ga", 0.3333, 1.0, 0.1609], ["Ga", 0.1667, 0.1667, 0.1609], ["Ga", 0.3333, 0.5, 0.1609], ["Ga", 0.5, 0.8333, 0.1609], ["Ga", 0.5, 0.3333, 0.1609], ["Ga", 0.6667, 0.6667, 0.1609], ["Ga", 0.8333, 1.0, 0.1609], ["Ga", 0.6667, 0.1667, 0.1609], ["Ga", 0.8333, 0.5, 0.1609], ["Ga", 0.0, 0.8333, 0.1609], ["Ga", 1.0, 0.3333, 0.1609], ["N", 0.0, 0.5, 0.1741], ["N", 0.1667, 0.8333, 0.1741], ["N", 0.0, 0.0, 0.1741], ["N", 0.1667, 0.3333, 0.1741], ["N", 0.3333, 0.6667, 0.1741], ["N", 0.3333, 0.1667, 0.1741], ["N", 0.5, 0.5, 0.1741], ["N", 0.6667, 0.8333, 0.1741], ["N", 0.5, 0.0, 0.1741], ["N", 0.6667, 0.3333, 0.1741], ["N", 0.8333, 0.6667, 0.1741], ["N", 0.8333, 0.1667, 0.1741], ["Ga", 0.0, 0.5, 0.2146], ["Ga", 0.1667, 0.8333, 0.2146], ["Ga", 0.0, 0.0, 0.2146], ["Ga", 0.1667, 0.3333, 0.2146], ["Ga", 0.3333, 0.6667, 0.2146], ["Ga", 0.3333, 0.1667, 0.2146], ["Ga", 0.5, 0.5, 0.2146], ["Ga", 0.6667, 0.8333, 0.2146], ["Ga", 0.5, 0.0, 0.2146], ["Ga", 0.6667, 0.3333, 0.2146], ["Ga", 0.8333, 0.6667, 0.2146], ["Ga", 0.8333, 0.1667, 0.2146], ["N", 0.1667, 0.6667, 0.2278], ["N", 0.3333, 1.0, 0.2278], ["N", 0.1667, 0.1667, 0.2278], ["N", 0.3333, 0.5, 0.2278], ["N", 0.5, 0.8333, 0.2278], ["N", 0.5, 0.3333, 0.2278], ["N", 0.6667, 0.6667, 0.2278], ["N", 0.8333, 1.0, 0.2278], ["N", 0.6667, 0.1667, 0.2278], ["N", 0.8333, 0.5, 0.2278], ["N", 0.0, 0.8333, 0.2278], ["N", 1.0, 0.3333, 0.2278], ["H", 0.3333, 1.0, 0.2488], ["H", 0.1667, 0.1667, 0.2488], ["H", 0.3333, 0.5, 0.2488], ["H", 0.5, 0.8333, 0.2488], ["H", 0.6667, 0.6667, 0.2488], ["H", 0.6667, 0.1667, 0.2488], ["H", 0.8333, 0.5, 0.2488], ["H", 0.0, 0.8333, 0.2488], ["H", 1.0, 0.3333, 0.2488], ["N", 0.9996, 0.561, 0.6152], ["Si", 0.6537, 0.6444, 0.6273], ["O", 0.3444, 0.6523, 0.9621], ["O", 0.3771, 0.8997, 0.8219], ["O", 0.3941, 0.905, 0.9049], ["O", 0.9378, 0.6595, 0.8616], ["O", 0.7648, 0.8379, 0.852], ["O", 0.9027, 0.8686, 0.6725], ["N", 0.9884, 0.5502, 0.7168], ["O", 0.1974, 0.8503, 0.6168], ["O", 0.6869, 0.797, 0.6174], ["O", 0.0538, 0.0326, 0.9628], ["O", 0.6931, 0.4377, 0.7948], ["Nb", 0.2383, 0.1808, 0.8858], ["O", 0.6915, 0.7195, 0.7949], ["Si", 0.0122, 0.3167, 0.8812], ["O", 0.5435, 0.5737, 0.8624], ["O", 0.3086, 0.6663, 0.6179], ["Nb", 0.4962, 0.982, 0.7928], ["O", 0.8695, 0.5265, 0.6638], ["O", 0.2034, 0.7436, 0.8696], ["Si", 0.1864, 0.0278, 0.9497], ["O", 0.1035, 0.8546, 0.8308], ["O", 0.6475, 0.7918, 0.9627], ["Si", 0.0141, 0.5746, 0.6828], ["Si", 0.9927, 0.1145, 0.7433], ["Nb", 0.1698, 0.3878, 0.6533], ["O", 0.4295, 0.0583, 0.7647], ["O", 0.4102, 0.001, 0.6741], ["O", 0.6782, 0.4806, 0.9175], ["O", 0.3526, 0.4406, 0.663], ["Nb", 0.7906, 0.9131, 0.7986], ["Nb", 0.7375, 0.1426, 0.8416], ["O", 0.0543, 0.2034, 0.6653], ["Nb", 0.0586, 0.4628, 0.7435], ["O", 0.8387, 0.7661, 0.8999], ["O", 0.5742, 0.0658, 0.864], ["Si", 0.5028, 0.4579, 0.6728], ["O", 0.8725, 0.0041, 0.7648], ["Nb", 0.0421, 0.0288, 0.6546], ["N", 0.8015, 0.3221, 0.8317], ["Si", 0.4819, 0.4309, 0.845], ["O", 0.3174, 0.0535, 0.8683], ["Nb", 0.985, 0.327, 0.9488], ["O", 0.4495, 0.8324, 0.7657], ["O", 0.9479, 0.0235, 0.7143], ["O", 0.4937, 0.4807, 0.962], ["Nb", 0.5346, 0.313, 0.9344], ["O", 0.5803, 0.191, 0.9169], ["Si", 0.5669, 0.6492, 0.7201], ["O", 0.235, 0.0729, 0.7954], ["Nb", 0.6037, 0.7589, 0.8773], ["O", 0.7358, 0.7514, 0.7151], ["O", 0.6572, 0.9273, 0.9053], ["Si", 0.0465, 0.6181, 0.8764], ["O", 0.3901, 0.2986, 0.9094], ["O", 0.0059, 0.8161, 0.7175], ["O", 0.4973, 0.6458, 0.9104], ["O", 0.5373, 0.593, 0.752], ["Nb", 0.4025, 0.1332, 0.6448], ["O", 0.4842, 0.794, 0.8607], ["O", 0.9993, 0.6147, 0.9092], ["O", 0.1244, 0.7423, 0.6724], ["Si", 0.3787, 0.7436, 0.7365], ["Nb", 0.4929, 0.6412, 0.9478], ["N", 0.4825, 0.7335, 0.7127], ["Nb", 0.3205, 0.1484, 0.7603], ["O", 0.7821, 0.6024, 0.7544], ["O", 0.1852, 0.0488, 0.9169], ["O", 0.519, 0.5183, 0.6129], ["O", 0.2969, 0.8245, 0.722], ["O", 0.3422, 0.165, 0.9607], ["Nb", 0.5595, 0.0065, 0.9218], ["O", 0.9798, 0.4784, 0.9632], ["O", 0.8007, 0.635, 0.6179], ["Si", 0.094, 0.9288, 0.803], ["O", 0.0582, 0.0075, 0.871], ["Nb", 0.948, 0.8435, 0.8547], ["O", 0.7202, 0.3673, 0.618], ["O", 0.4919, 0.0736, 0.6186], ["O", 0.0073, 0.0093, 0.6172], ["O", 0.4515, 0.329, 0.7641], ["O", 0.2996, 0.0804, 0.7206], ["Nb", 0.9618, 0.6741, 0.7498], ["O", 0.9407, 0.3079, 0.9113], ["O", 0.4977, 0.3115, 0.6635], ["O", 0.1494, 0.3601, 0.6158], ["Nb", 0.5915, 0.525, 0.7818], ["O", 0.9993, 0.5477, 0.7705], ["Nb", 0.3656, 0.9221, 0.8633], ["O", 0.9903, 0.2596, 0.7403], ["O", 0.1368, 0.2824, 0.8879], ["O", 0.6334, 0.5982, 0.6591], ["O", 0.8517, 0.6783, 0.96], ["O", 0.591, 0.3732, 0.8447], ["Si", 0.6625, 0.3304, 0.8203], ["O", 0.6377, 0.328, 0.9655], ["O", 0.1477, 0.1503, 0.7515], ["O", 0.1832, 0.8862, 0.9604], ["Si", 0.8917, 0.8601, 0.7066], ["O", 0.5254, 0.9823, 0.9596], ["N", 0.2071, 0.0363, 0.6632], ["Si", 0.8412, 0.5127, 0.6306], ["O", 0.334, 0.3019, 0.8548], ["O", 0.3237, 0.1845, 0.6162], ["Nb", 0.1686, 0.6862, 0.6344], ["O", 0.5623, 0.168, 0.8097], ["O", 0.8349, 0.171, 0.9635], ["Nb", 0.8532, 0.6434, 0.9226], ["O", 0.1479, 0.3402, 0.9621], ["N", 0.958, 0.9476, 0.8156], ["O", 0.4707, 0.4721, 0.8124], ["N", 0.6881, 0.01, 0.808], ["N", 0.1064, 0.5091, 0.665], ["O", 0.9003, 0.1846, 0.8629], ["N", 0.243, 0.5753, 0.7431], ["Nb", 0.2591, 0.9335, 0.6976], ["O", 0.5227, 0.4981, 0.7046], ["O", 0.0465, 0.471, 0.8701], ["O", 0.0524, 0.8291, 0.7751]]}, "structure_after_r2scan": {"lattice_angstrom": [[9.567, 5.524, 0.0], [-9.567, 5.524, 0.0], [0.0, 0.0, 48.419]], "sites_fractional": [["Ga", 0.9994, 0.5069, 0.5781], ["Ga", 0.1696, 0.8367, 0.5797], ["Ga", 0.0023, 0.0025, 0.5811], ["Ga", 0.1655, 0.3354, 0.5789], ["Ga", 0.3328, 0.6664, 0.5801], ["Ga", 0.3304, 0.1675, 0.5794], ["Ga", 0.4983, 0.4981, 0.5763], ["Ga", 0.6653, 0.8278, 0.5818], ["Ga", 0.4942, 0.0063, 0.5834], ["Ga", 0.6679, 0.3357, 0.5805], ["Ga", 0.8313, 0.665, 0.5778], ["Ga", 0.832, 0.1677, 0.5735], ["N", 0.1697, 0.6702, 0.5654], ["N", 0.3324, 0.0023, 0.566], ["N", 0.1635, 0.1685, 0.5661], ["N", 0.3311, 0.5012, 0.5657], ["N", 0.5016, 0.8388, 0.5695], ["N", 0.5004, 0.3302, 0.566], ["N", 0.668, 0.6685, 0.5646], ["N", 0.8317, 0.9985, 0.5677], ["N", 0.6638, 0.1664, 0.5671], ["N", 0.8306, 0.5005, 0.5647], ["N", 0.9997, 0.8342, 0.5675], ["N", 0.9977, 0.3368, 0.5658], ["Ga", 0.1677, 0.6678, 0.5257], ["Ga", 0.3335, 0.0002, 0.5262], ["Ga", 0.1665, 0.1668, 0.526], ["Ga", 0.3328, 0.5007, 0.5256], ["Ga", 0.5003, 0.8347, 0.5275], ["Ga", 0.5002, 0.3322, 0.5259], ["Ga", 0.6673, 0.6673, 0.5252], ["Ga", 0.833, 0.9976, 0.526], ["Ga", 0.6639, 0.1663, 0.5259], ["Ga", 0.8325, 0.4999, 0.5252], ["Ga", 0.0005, 0.8333, 0.5264], ["Ga", 0.0011, 0.3353, 0.5251], ["N", 0.0, 0.5, 0.5126], ["N", 0.1667, 0.8333, 0.5126], ["N", 0.0, 0.0, 0.5126], ["N", 0.1667, 0.3333, 0.5126], ["N", 0.3333, 0.6667, 0.5126], ["N", 0.3333, 0.1667, 0.5126], ["N", 0.5, 0.5, 0.5126], ["N", 0.6667, 0.8333, 0.5126], ["N", 0.5, 0.0, 0.5126], ["N", 0.6667, 0.3333, 0.5126], ["N", 0.8333, 0.6667, 0.5126], ["N", 0.8333, 0.1667, 0.5126], ["Ga", 0.0, 0.5, 0.4722], ["Ga", 0.1667, 0.8333, 0.4722], ["Ga", 0.0, 0.0, 0.4722], ["Ga", 0.1667, 0.3333, 0.4722], ["Ga", 0.3333, 0.6667, 0.4722], ["Ga", 0.3333, 0.1667, 0.4722], ["Ga", 0.5, 0.5, 0.4722], ["Ga", 0.6667, 0.8333, 0.4722], ["Ga", 0.5, 0.0, 0.4722], ["Ga", 0.6667, 0.3333, 0.4722], ["Ga", 0.8333, 0.6667, 0.4722], ["Ga", 0.8333, 0.1667, 0.4722], ["N", 0.1667, 0.6667, 0.459], ["N", 0.3333, 1.0, 0.459], ["N", 0.1667, 0.1667, 0.459], ["N", 0.3333, 0.5, 0.459], ["N", 0.5, 0.8333, 0.459], ["N", 0.5, 0.3333, 0.459], ["N", 0.6667, 0.6667, 0.459], ["N", 0.8333, 1.0, 0.459], ["N", 0.6667, 0.1667, 0.459], ["N", 0.8333, 0.5, 0.459], ["N", 0.0, 0.8333, 0.459], ["N", 1.0, 0.3333, 0.459], ["Ga", 0.1667, 0.6667, 0.4186], ["Ga", 0.3333, 1.0, 0.4186], ["Ga", 0.1667, 0.1667, 0.4186], ["Ga", 0.3333, 0.5, 0.4186], ["Ga", 0.5, 0.8333, 0.4186], ["Ga", 0.5, 0.3333, 0.4186], ["Ga", 0.6667, 0.6667, 0.4186], ["Ga", 0.8333, 1.0, 0.4186], ["Ga", 0.6667, 0.1667, 0.4186], ["Ga", 0.8333, 0.5, 0.4186], ["Ga", 0.0, 0.8333, 0.4186], ["Ga", 1.0, 0.3333, 0.4186], ["N", 0.0, 0.5, 0.4053], ["N", 0.1667, 0.8333, 0.4053], ["N", 0.0, 0.0, 0.4053], ["N", 0.1667, 0.3333, 0.4053], ["N", 0.3333, 0.6667, 0.4053], ["N", 0.3333, 0.1667, 0.4053], ["N", 0.5, 0.5, 0.4053], ["N", 0.6667, 0.8333, 0.4053], ["N", 0.5, 0.0, 0.4053], ["N", 0.6667, 0.3333, 0.4053], ["N", 0.8333, 0.6667, 0.4053], ["N", 0.8333, 0.1667, 0.4053], ["Ga", 0.0, 0.5, 0.3649], ["Ga", 0.1667, 0.8333, 0.3649], ["Ga", 0.0, 0.0, 0.3649], ["Ga", 0.1667, 0.3333, 0.3649], ["Ga", 0.3333, 0.6667, 0.3649], ["Ga", 0.3333, 0.1667, 0.3649], ["Ga", 0.5, 0.5, 0.3649], ["Ga", 0.6667, 0.8333, 0.3649], ["Ga", 0.5, 0.0, 0.3649], ["Ga", 0.6667, 0.3333, 0.3649], ["Ga", 0.8333, 0.6667, 0.3649], ["Ga", 0.8333, 0.1667, 0.3649], ["N", 0.1667, 0.6667, 0.3517], ["N", 0.3333, 1.0, 0.3517], ["N", 0.1667, 0.1667, 0.3517], ["N", 0.3333, 0.5, 0.3517], ["N", 0.5, 0.8333, 0.3517], ["N", 0.5, 0.3333, 0.3517], ["N", 0.6667, 0.6667, 0.3517], ["N", 0.8333, 1.0, 0.3517], ["N", 0.6667, 0.1667, 0.3517], ["N", 0.8333, 0.5, 0.3517], ["N", 0.0, 0.8333, 0.3517], ["N", 1.0, 0.3333, 0.3517], ["H", 0.3333, 1.0, 0.3306], ["H", 0.1667, 0.1667, 0.3306], ["H", 0.3333, 0.5, 0.3306], ["H", 0.5, 0.8333, 0.3306], ["H", 0.6667, 0.6667, 0.3306], ["H", 0.6667, 0.1667, 0.3306], ["H", 0.8333, 0.5, 0.3306], ["H", 0.0, 0.8333, 0.3306], ["H", 1.0, 0.3333, 0.3306], ["Ga", 0.9968, 0.4981, 0.0008], ["Ga", 0.168, 0.8377, 0.998], ["Ga", 0.0049, 0.0015, 0.9996], ["Ga", 0.1681, 0.3326, 0.0005], ["Ga", 0.3352, 0.6669, 0.9994], ["Ga", 0.3381, 0.1686, 0.9991], ["Ga", 0.5019, 0.4993, 0.0008], ["Ga", 0.6695, 0.831, 0.0013], ["Ga", 0.5016, 0.9968, 0.9983], ["Ga", 0.6647, 0.332, 0.0011], ["Ga", 0.8364, 0.6665, 0.9994], ["Ga", 0.8315, 0.1627, 0.0028], ["N", 0.1671, 0.6682, 0.0113], ["N", 0.3378, 0.0009, 0.0125], ["N", 0.172, 0.1693, 0.0135], ["N", 0.3337, 0.5003, 0.0132], ["N", 0.5016, 0.8325, 0.0133], ["N", 0.4985, 0.3331, 0.014], ["N", 0.6703, 0.6641, 0.0138], ["N", 0.8364, 0.9975, 0.0134], ["N", 0.6645, 0.1639, 0.0133], ["N", 0.8318, 0.4986, 0.0136], ["N", 0.001, 0.8326, 0.0132], ["N", 0.0006, 0.3327, 0.0141], ["Ga", 0.1672, 0.6678, 0.0527], ["Ga", 0.3344, 0.0004, 0.0528], ["Ga", 0.1679, 0.1673, 0.0534], ["Ga", 0.3333, 0.5, 0.0534], ["Ga", 0.4999, 0.8337, 0.0533], ["Ga", 0.4988, 0.3329, 0.0538], ["Ga", 0.6675, 0.6658, 0.0536], ["Ga", 0.8344, 0.9993, 0.0537], ["Ga", 0.6652, 0.1657, 0.0536], ["Ga", 0.8329, 0.5002, 0.0536], ["Ga", 0.0002, 0.8331, 0.0531], ["Ga", 0.0006, 0.3336, 0.054], ["N", 0.0, 0.5, 0.0669], ["N", 0.1667, 0.8333, 0.0669], ["N", 0.0, 0.0, 0.0669], ["N", 0.1667, 0.3333, 0.0669], ["N", 0.3333, 0.6667, 0.0669], ["N", 0.3333, 0.1667, 0.0669], ["N", 0.5, 0.5, 0.0669], ["N", 0.6667, 0.8333, 0.0669], ["N", 0.5, 0.0, 0.0669], ["N", 0.6667, 0.3333, 0.0669], ["N", 0.8333, 0.6667, 0.0669], ["N", 0.8333, 0.1667, 0.0669], ["Ga", 0.0, 0.5, 0.1073], ["Ga", 0.1667, 0.8333, 0.1073], ["Ga", 0.0, 0.0, 0.1073], ["Ga", 0.1667, 0.3333, 0.1073], ["Ga", 0.3333, 0.6667, 0.1073], ["Ga", 0.3333, 0.1667, 0.1073], ["Ga", 0.5, 0.5, 0.1073], ["Ga", 0.6667, 0.8333, 0.1073], ["Ga", 0.5, 0.0, 0.1073], ["Ga", 0.6667, 0.3333, 0.1073], ["Ga", 0.8333, 0.6667, 0.1073], ["Ga", 0.8333, 0.1667, 0.1073], ["N", 0.1667, 0.6667, 0.1205], ["N", 0.3333, 1.0, 0.1205], ["N", 0.1667, 0.1667, 0.1205], ["N", 0.3333, 0.5, 0.1205], ["N", 0.5, 0.8333, 0.1205], ["N", 0.5, 0.3333, 0.1205], ["N", 0.6667, 0.6667, 0.1205], ["N", 0.8333, 1.0, 0.1205], ["N", 0.6667, 0.1667, 0.1205], ["N", 0.8333, 0.5, 0.1205], ["N", 0.0, 0.8333, 0.1205], ["N", 1.0, 0.3333, 0.1205], ["Ga", 0.1667, 0.6667, 0.1609], ["Ga", 0.3333, 1.0, 0.1609], ["Ga", 0.1667, 0.1667, 0.1609], ["Ga", 0.3333, 0.5, 0.1609], ["Ga", 0.5, 0.8333, 0.1609], ["Ga", 0.5, 0.3333, 0.1609], ["Ga", 0.6667, 0.6667, 0.1609], ["Ga", 0.8333, 1.0, 0.1609], ["Ga", 0.6667, 0.1667, 0.1609], ["Ga", 0.8333, 0.5, 0.1609], ["Ga", 0.0, 0.8333, 0.1609], ["Ga", 1.0, 0.3333, 0.1609], ["N", 0.0, 0.5, 0.1741], ["N", 0.1667, 0.8333, 0.1741], ["N", 0.0, 0.0, 0.1741], ["N", 0.1667, 0.3333, 0.1741], ["N", 0.3333, 0.6667, 0.1741], ["N", 0.3333, 0.1667, 0.1741], ["N", 0.5, 0.5, 0.1741], ["N", 0.6667, 0.8333, 0.1741], ["N", 0.5, 0.0, 0.1741], ["N", 0.6667, 0.3333, 0.1741], ["N", 0.8333, 0.6667, 0.1741], ["N", 0.8333, 0.1667, 0.1741], ["Ga", 0.0, 0.5, 0.2146], ["Ga", 0.1667, 0.8333, 0.2146], ["Ga", 0.0, 0.0, 0.2146], ["Ga", 0.1667, 0.3333, 0.2146], ["Ga", 0.3333, 0.6667, 0.2146], ["Ga", 0.3333, 0.1667, 0.2146], ["Ga", 0.5, 0.5, 0.2146], ["Ga", 0.6667, 0.8333, 0.2146], ["Ga", 0.5, 0.0, 0.2146], ["Ga", 0.6667, 0.3333, 0.2146], ["Ga", 0.8333, 0.6667, 0.2146], ["Ga", 0.8333, 0.1667, 0.2146], ["N", 0.1667, 0.6667, 0.2278], ["N", 0.3333, 1.0, 0.2278], ["N", 0.1667, 0.1667, 0.2278], ["N", 0.3333, 0.5, 0.2278], ["N", 0.5, 0.8333, 0.2278], ["N", 0.5, 0.3333, 0.2278], ["N", 0.6667, 0.6667, 0.2278], ["N", 0.8333, 1.0, 0.2278], ["N", 0.6667, 0.1667, 0.2278], ["N", 0.8333, 0.5, 0.2278], ["N", 0.0, 0.8333, 0.2278], ["N", 1.0, 0.3333, 0.2278], ["H", 0.3333, 1.0, 0.2488], ["H", 0.1667, 0.1667, 0.2488], ["H", 0.3333, 0.5, 0.2488], ["H", 0.5, 0.8333, 0.2488], ["H", 0.6667, 0.6667, 0.2488], ["H", 0.6667, 0.1667, 0.2488], ["H", 0.8333, 0.5, 0.2488], ["H", 0.0, 0.8333, 0.2488], ["H", 1.0, 0.3333, 0.2488], ["N", 0.9948, 0.5546, 0.6153], ["Si", 0.6471, 0.6336, 0.6279], ["O", 0.3589, 0.6646, 0.9612], ["O", 0.3492, 0.8533, 0.8236], ["O", 0.362, 0.877, 0.9074], ["O", 0.9098, 0.6061, 0.865], ["O", 0.7348, 0.7743, 0.8615], ["O", 0.8876, 0.8351, 0.671], ["N", 0.9716, 0.5257, 0.7159], ["O", 0.1958, 0.8416, 0.6176], ["O", 0.6788, 0.7864, 0.6182], ["O", 0.0489, 0.0253, 0.9633], ["O", 0.6696, 0.3963, 0.7951], ["Nb", 0.2185, 0.1393, 0.8844], ["O", 0.6627, 0.6736, 0.7953], ["Si", 0.9955, 0.2757, 0.8813], ["O", 0.4867, 0.5135, 0.8583], ["O", 0.3045, 0.6551, 0.6184], ["Nb", 0.4598, 0.934, 0.7933], ["O", 0.8571, 0.5079, 0.6634], ["O", 0.1778, 0.706, 0.8697], ["Si", 0.179, 0.0167, 0.9501], ["O", 0.0488, 0.8051, 0.8307], ["O", 0.6648, 0.8031, 0.9638], ["Si", 0.001, 0.5541, 0.6822], ["Si", 0.9685, 0.0844, 0.7405], ["Nb", 0.1605, 0.3713, 0.6532], ["O", 0.3636, 0.9884, 0.7673], ["O", 0.3859, 0.9753, 0.6734], ["O", 0.6839, 0.4641, 0.917], ["O", 0.3437, 0.4223, 0.6624], ["Nb", 0.7548, 0.8729, 0.7938], ["Nb", 0.7153, 0.0922, 0.8433], ["O", 0.0411, 0.1925, 0.6662], ["Nb", 0.0401, 0.4345, 0.7421], ["O", 0.8857, 0.7547, 0.9038], ["O", 0.5585, 0.0151, 0.8682], ["Si", 0.4925, 0.4364, 0.672], ["O", 0.8412, 0.9741, 0.7605], ["Nb", 0.0228, 0.0118, 0.6566], ["N", 0.7621, 0.2666, 0.8336], ["Si", 0.4384, 0.3723, 0.8408], ["O", 0.2956, 0.0113, 0.868], ["Nb", 0.9777, 0.3152, 0.9481], ["O", 0.4298, 0.7929, 0.7656], ["O", 0.9357, 0.9955, 0.711], ["O", 0.5041, 0.5089, 0.9628], ["Nb", 0.5322, 0.2928, 0.9309], ["O", 0.578, 0.167, 0.9167], ["Si", 0.5538, 0.621, 0.7197], ["O", 0.1887, 0.035, 0.7975], ["Nb", 0.5506, 0.6832, 0.877], ["O", 0.7261, 0.7216, 0.7158], ["O", 0.5933, 0.8427, 0.9136], ["Si", 0.0274, 0.5719, 0.8772], ["O", 0.3866, 0.2626, 0.9052], ["O", 0.9955, 0.7904, 0.7166], ["O", 0.4862, 0.5791, 0.9104], ["O", 0.5171, 0.5556, 0.751], ["Nb", 0.3868, 0.1099, 0.6454], ["O", 0.4412, 0.7447, 0.8644], ["O", 0.002, 0.5689, 0.9111], ["O", 0.1089, 0.7231, 0.6719], ["Si", 0.3649, 0.7116, 0.7352], ["Nb", 0.5112, 0.6673, 0.945], ["N", 0.4743, 0.7087, 0.7126], ["Nb", 0.2823, 0.1043, 0.7624], ["O", 0.7579, 0.5595, 0.7537], ["O", 0.1705, 0.0247, 0.9172], ["O", 0.5131, 0.5092, 0.6129], ["O", 0.2856, 0.7972, 0.7207], ["O", 0.3342, 0.1573, 0.9599], ["Nb", 0.5318, 0.971, 0.9225], ["O", 0.9643, 0.4625, 0.9631], ["O", 0.7944, 0.6259, 0.618], ["Si", 0.0441, 0.891, 0.8041], ["O", 0.0367, 0.9714, 0.8705], ["Nb", 0.9199, 0.7945, 0.86], ["O", 0.7151, 0.3587, 0.6173], ["O", 0.4869, 0.0611, 0.6192], ["O", 0.9971, 0.0024, 0.6186], ["O", 0.4258, 0.2799, 0.7643], ["O", 0.2728, 0.0438, 0.722], ["Nb", 0.939, 0.6423, 0.7495], ["O", 0.9238, 0.2715, 0.9111], ["O", 0.4872, 0.29, 0.663], ["O", 0.1379, 0.3451, 0.6156], ["Nb", 0.5694, 0.4846, 0.7806], ["O", 0.9843, 0.5223, 0.7695], ["Nb", 0.3449, 0.8784, 0.8647], ["O", 0.9708, 0.2315, 0.7369], ["O", 0.1221, 0.2461, 0.8885], ["O", 0.6245, 0.579, 0.659], ["O", 0.8568, 0.6582, 0.9615], ["O", 0.5515, 0.3207, 0.843], ["Si", 0.6309, 0.2809, 0.8194], ["O", 0.6217, 0.3141, 0.9647], ["O", 0.1186, 0.1162, 0.7514], ["O", 0.1779, 0.8771, 0.9612], ["Si", 0.878, 0.8286, 0.705], ["O", 0.5107, 0.9735, 0.9602], ["N", 0.1905, 0.0242, 0.664], ["Si", 0.8352, 0.5028, 0.6303], ["O", 0.2913, 0.2454, 0.8508], ["O", 0.3112, 0.1652, 0.6165], ["Nb", 0.1645, 0.675, 0.6351], ["O", 0.5293, 0.1222, 0.8073], ["O", 0.8349, 0.1621, 0.9646], ["Nb", 0.8661, 0.6134, 0.9252], ["O", 0.1416, 0.3363, 0.9624], ["N", 0.9076, 0.9134, 0.815], ["O", 0.4344, 0.4202, 0.809], ["N", 0.6532, 0.9598, 0.8091], ["N", 0.0991, 0.4964, 0.6644], ["O", 0.8822, 0.1417, 0.8635], ["N", 0.2234, 0.5458, 0.7415], ["Nb", 0.2365, 0.9027, 0.6986], ["O", 0.5128, 0.4711, 0.704], ["O", 0.0311, 0.4288, 0.8692], ["O", 0.0077, 0.7953, 0.7755]]}, "definitions": "The barrier for holes is the channel's valence edge less the insulator's, and that for electrons is the insulator's conduction edge less the channel's. By our own rule, the glass's valence edge passes over one filled level for every 20 anions, which in oxides usually puts it 0.2 to 0.7 eV under the highest, and with nitrogen can put it further. Its conduction edge passes over up to as many empty levels that are spread over fewer than ten atoms.", "run_times": ["r²SCAN and HSE06 on the channel's crystal (4 atoms): 11 s on 16 vCPUs (Intel Xeon).", "melt, quench and vibrations of the glass with PET-MAD, 6 runs (102 atoms): 2,163 to 2,194 s each on 4 vCPUs (AMD EPYC).", "r²SCAN relaxation of the glass in the DFT code, 6 runs (102 atoms): 288 to 821 s each on 16 vCPUs (Intel Xeon).", "levels of the glass in the DFT code, once with HSE06 and twice with dielectric-dependent PBE0, 6 runs (102 atoms): 334 to 805 s each on 16 vCPUs (Intel Xeon).", "melt and quench of the insulator on the channel with PET-MAD, 10 runs (288 atoms): 973 to 1,496 s each on 16 vCPUs (AMD EPYC, Intel Xeon).", "r²SCAN relaxation of the stack in the DFT code, 10 runs (378 atoms): 355 to 1,874 s each on 16 vCPUs (Intel Xeon)."]}